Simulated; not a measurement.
{"formula": "Mg2Pt5Ga", "space_group": "Pbam", "property": "orbital make-up of the electronic states", "method": {"name": "r²SCAN, with Löwdin's projections of the states", "program": "our DFT code", "known_error": "In our tests on 61 crystals, our DFT code and VASP agreed within 0.05 eV on a centre and 1 point on a share nine times in ten, but another choice of orbitals often changes a share by 10 to 60% of itself, and typically moves a centre by 0.1 eV, or by 0.3 for an early metal's d and 0.7 for a metal's p."}, "notes": ["Our DFT code projects the states on free atoms' orbitals, made orthogonal by Löwdin's method, and our own script averages over energy, so counts and shares are approximate.", "A shell's centre is the mean energy of the middle 80% of its filled states, over all its element's atoms, and its marks are the means around their 10% and 90% points. Its count includes its share of the bonds, so a formally empty shell has one too.", "Energies are from the Fermi level, and states are counted down to −12 eV, or −17 for Ga 4s and Ga 4p. A shell may have gaps between its marks, so its centre is a mean and needn't be a level. Weight in a distant band can pull a mark far out, and the centre too.", "Densities of states are of both spins, and are converged to about 5%, except beside narrow peaks and in dips. Those at the Fermi level are averaged over about 0.1 eV, so beside a steep edge they take in its tail.", "The rest of the states lies in shells that aren't named, such as most elements' outer s, or in no orbital, as between the atoms. Most metals' empty p shells aren't projected on, so their neighbours' counts and shares take in part of that weight.", "These states are calculated without spin–orbit coupling, which would split Pt 5d."], "structure": {"cell": {"a": 5.5, "b": 10.846, "c": 4.025}, "sites": [["Mg", "4g", 0.1959, 0.1385, 0], ["Pt", "2b", 0, 0, 0.5], ["Pt", "4g", 0.2043, 0.3908, 0], ["Pt", "4h", 0.0482, 0.7427, 0.5], ["Ga", "2d", 0, 0.5, 0.5]], "relaxed_in": "r²SCAN", "starting_structure": "a calculated one from the Alexandria database"}, "values": {"filled_shells": {"Pt 5d": {"electrons_per_atom": 9.2, "centre_eV": -3.17, "lower_mark_eV": -5.3, "upper_mark_eV": -1.1}, "Ga 4s": {"electrons_per_atom": 1.2, "centre_eV": -7.5, "lower_mark_eV": -9.5, "upper_mark_eV": -2.3}, "Ga 4p": {"electrons_per_atom": 2.5, "centre_eV": -4.14, "lower_mark_eV": -7.0, "upper_mark_eV": -0.7}}, "states_at_the_fermi_level_per_eV_per_atom": 0.38, "mean_states_per_eV_per_atom_in_ranges_from_the_fermi_level": {"−1.5 to 0 eV": 0.74, "−0.3 to 0 eV": 0.42, "0 to 0.3 eV": 0.27, "0 to 1.5 eV": 0.24}, "shares_at_the_fermi_level_percent": {"Pt 5d": 75, "Ga 4p": 8, "Ga 4s": 1, "the rest": 16}, "states_at_the_fermi_level_per_eV_per_atom_of_its_element": {"Pt 5d": 0.45, "Ga 4s": 0.034, "Ga 4p": 0.25}}, "ground_state": {"method": "r²SCAN", "program": "our DFT code", "energy_above_hull_meV_per_atom": 0, "magnetic_order": "none"}, "notes_on_the_results": {"notes": ["Within 1.5 eV of the Fermi level the density of states, per eV and atom and averaged over about 0.1 eV, is highest (1.18) at the lower end of that range. Within 1.5 eV of the Fermi level it is lowest (0.12) at +0.85 eV."]}, "run_times": {"this_property": ["Our DFT code, r²SCAN single point with density of states (16 atoms, 252 k-points, 1,152-point k-mesh for the density of states): 1.8 min on 16 vCPUs (Intel Xeon)."]}}